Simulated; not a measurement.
{"formula": "Mg3ZrTi2N6", "space_group": "C2/m", "property": "spin–orbit splittings at the band edges", "method": {"name": "r²SCAN with spin–orbit coupling", "program": "dft", "known_error": "In our tests on 11 semiconductors with no atom heavier than tellurium, r²SCAN's split-off energies were typically 5% under the measured ones (in Carrier and Wei, arXiv:cond-mat/0403409), while its gaps are usually too narrow, and its spin splittings have had only one test against measurement (Sakano et al., arXiv:1205.3005)."}, "notes": ["The bands, and so the gap, were made self-consistent with spin–orbit coupling, with no atom moved.", "The crystal has an inversion, which with time reversal keeps every level twofold, so no band's spins are split.", "Coordinates of k are in the reciprocal axes of the conventional cell."], "structure": {"cell": {"a": 5.337, "b": 9.25, "c": 5.338, "beta": 109.42}, "sites": [["Mg", "2a", 0, 0, 0], ["Mg", "4g", 0, 0.3308, 0], ["Zr", "2d", 0, 0.5, 0.5], ["Ti", "4h", 0, 0.1667, 0.5], ["N", "4i", 0.2332, 0, 0.7341], ["N", "8j", 0.2505, 0.1723, 0.2684]], "relaxed_in": "r²SCAN", "starting_structure": "a calculated one from the Alexandria database"}, "values": {"r²SCAN_gap_without_the_coupling_eV": 0.87, "r²SCAN_gap_with_the_coupling_eV": 0.86, "valence_top_at": "Γ", "conduction_bottom_at": "zone-boundary point k = (0, 1, 0)", "valence_spin_splitting_meV": 0, "valence_spin_splitting_coefficient_α_eV_Å": 0, "conduction_spin_splitting_meV": 0, "conduction_spin_splitting_coefficient_α_eV_Å": 0}, "ground_state": {"method": "r²SCAN", "program": "dft", "energy_above_hull_meV_per_atom": 27, "magnetic_order": "none"}, "notes_on_the_results": {"notes": ["Without the coupling, the valence edge at Γ has three levels within 223 meV. With it, the second pair of levels there lies 23 meV lower than the first, and the third 234 meV lower. The closest fit to one threefold level has a split-off energy of 36 meV. That doesn't count as a value, since unrelated levels can fit so small an energy by chance.", "Without the coupling, the conduction edge isn't a threefold level that lies clear of the other bands, so it gets no split-off energy.", "The remaining notes are on the crystal's structure and ground state.", "At its size, the gap in r²SCAN is typically 20 to 40% too narrow, by our tests, and can be under half the real one."]}, "run_times": {"this_property": ["r²SCAN+SOC single point with band energies (12 atoms, 5×5×5 k-mesh, with a search for the band edges): 90 s on 16 vCPUs (AMD EPYC)."]}}